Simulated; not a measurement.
{"formula": "Ho3Ir3Ga8", "space_group": "Immm", "property": "plasma frequency and Fermi velocity", "method": {"name": "r²SCAN", "program": "Our DFT code and BoltzTraP2 26.3.1", "known_error": "In our tests on 28 metals, its plasma frequencies missed the measured ones by 13% in the median and were mostly too high, most of all in the magnets Fe and FeSn, at 1.7 and 2.6 times the measured."}, "notes": ["BoltzTraP2 interpolated the bands from 1031 irreducible k-points. The sums over the Fermi surface are at 300 K, without spin–orbit coupling. The plasma frequency is Drude's, unscreened. All electrons are taken to have one mean free path λ, which isn't calculated. Correlations that make electrons heavier are left out.", "The remaining notes are on the crystal's structure and ground state.", "Ho is calculated as trivalent, with its 4f electrons held in the core, so their moment and levels are left out. Its PAW file is pslibrary's, regenerated with an added f projector that was set by agreement with VASP.", "The ground state's values with spin–orbit coupling are our DFT code's without it, plus the changes that VASP finds in r²SCAN, since our DFT code can't add it with our PAW files that hold 4f electrons in the core."], "structure": {"cell": {"a": 4.157, "b": 9.734, "c": 12.258}, "sites": [["Ho", "2a", 0, 0, 0], ["Ho", "4i", 0, 0, 0.3312], ["Ir", "2d", 0.5, 0, 0.5], ["Ir", "4h", 0, 0.2222, 0.5], ["Ga", "8l", 0, 0.2843, 0.1234], ["Ga", "8l", 0, 0.3707, 0.3296]], "relaxed_in": "r²SCAN", "starting_structure": "a calculated one from the Materials Project"}, "values": {"plasma_frequency_eV": 2.92, "rms_fermi_velocity_1e5_m_per_s": 3.63, "resistivity_times_mean_free_path_1e-16_ohm_m2": 23.1, "lowest_plasma_frequency_eV": 2.2, "highest_plasma_frequency_eV": 3.24, "resistivity_times_mean_free_path_along_best_axis_1e-16_ohm_m2": 19.1, "resistivity_times_mean_free_path_along_worst_axis_1e-16_ohm_m2": 34.7}, "ground_state": {"method": "r²SCAN", "program": "our DFT code", "energy_above_hull_meV_per_atom": 60, "magnetic_order_without_4f_moments": "none"}, "notes_on_the_results": {"notes": ["The plasma frequency is 3.24 eV along a, 3.20 along b and 2.20 along c, with a root mean square of 2.92. On their own k-mesh, these sums have 0.44 states per eV and atom at the Fermi level.", "The resistivity times λ is 19.1 × 10⁻¹⁶ Ω m² along a, 20.6 along b and 34.7 along c, with a harmonic mean of 23.1."]}, "run_times": {"this_property": ["Our DFT code, r²SCAN single point with band energies, 7 runs (14 atoms, 192 k-points): from 14 s (bands at 60 k-points) to 39 s (bands at 320 k-points) on 16 vCPUs (AMD EPYC), summing to 3.4 min.", "BoltzTraP2, band interpolation and Boltzmann transport, 4 runs (14 atoms, 7 bands): from 3 s (154 irreducible k-points) to 7 s (1,031 irreducible k-points) on 4 vCPUs (Intel Xeon), summing to 19 s.", "Together these used 55 vCPU-minutes."]}}